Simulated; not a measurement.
{"formula": "Sr3Pd2Cu", "space_group": "Pnma", "property": "plasma frequency and Fermi velocity", "method": {"name": "r²SCAN", "program": "The DFT code and BoltzTraP2 26.3.1", "known_error": "In our tests on 28 metals, its plasma frequencies missed the measured ones by 13% in the median and were mostly too high, most of all in the magnets Fe and FeSn, at 1.7 and 2.6 times the measured."}, "notes": ["BoltzTraP2 interpolated the bands from 1026 irreducible k-points. The sums over the Fermi surface are at 300 K, without spin–orbit coupling. The plasma frequency is Drude's, unscreened. All electrons are taken to have one mean free path λ, which isn't calculated. Correlations that make electrons heavier are left out."], "values": {"plasma_frequency_eV": 2.11, "rms_fermi_velocity_1e5_m_per_s": 3.0, "resistivity_times_mean_free_path_1e-16_ohm_m2": 35.8, "lowest_plasma_frequency_eV": 2.05, "highest_plasma_frequency_eV": 2.2, "resistivity_times_mean_free_path_along_best_axis_1e-16_ohm_m2": 32.7, "resistivity_times_mean_free_path_along_worst_axis_1e-16_ohm_m2": 37.7}, "structure": {"cell": {"a": 12.252, "b": 4.384, "c": 12.415}, "sites": [["Sr", "4c", 0.0602, 0.25, 0.1241], ["Sr", "4c", 0.2049, 0.25, 0.8057], ["Sr", "4c", 0.3824, 0.25, 0.0557], ["Pd", "4c", 0.3011, 0.25, 0.486], ["Pd", "4c", 0.4673, 0.25, 0.8159], ["Cu", "4c", 0.1269, 0.25, 0.3689]], "relaxed_in": "r²SCAN", "starting_structure": "a calculated one from the Alexandria database"}, "ground_state": {"method": "r²SCAN", "program": "dft", "energy_above_hull_meV_per_atom": 18, "magnetic_order": "none"}, "notes_on_the_results": {"notes": ["The plasma frequency is 2.20 eV along c, 2.07 along a and 2.05 along b, with a root mean square of 2.11. On their own k-mesh, these sums have 0.52 states per eV and atom at the Fermi level.", "The resistivity times λ is 32.7 × 10⁻¹⁶ Ω m² along c, 37.4 along b and 37.7 along a, with a harmonic mean of 35.8."]}, "run_times": {"this_property": ["r²SCAN single point with band energies, 10 runs (24 atoms, 84 k-points): from 37 s (bands at 28 k-points) to 4.2 min (bands at 513 k-points) on 16 vCPUs (Intel Xeon), summing to 21 min.", "BoltzTraP2, band interpolation and Boltzmann transport, 5 runs (24 atoms, 10 bands): from 2 s (28 irreducible k-points) to 6 s (1,026 irreducible k-points) on 4 vCPUs (Intel Xeon), summing to 15 s.", "Together these used 5.6 vCPU-hours."]}}